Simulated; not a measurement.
{"formula": "Ti2VPt9", "space_group": "P4/mmm", "property": "magnetocrystalline anisotropy and orbital moments", "method": {"name": "r²SCAN with spin–orbit coupling, in the projected form, by second variation, summed by tetrahedra", "program": "dft", "known_error": "On 20 ferromagnetic metals in our tests, given their measured structures and orders, it had the measured easy direction for 16 and the anisotropy constant within a factor of two for 10, but another order can reverse its sign. r²SCAN has no unique form for spins that can tilt. On 60 random magnets with small cells, in the DFT code but with smearing, older PAW data and coarser k-meshes, the spin–orbit part in its multicollinear form, which we trust less, differed from the projected form's by a median of 21%, and had the other sign for 6. In the projected form, second variation came within 10% of self-consistent runs for 56 of the 58 of those that had both."}, "notes": ["With so heavy an element, second variation can be a third off a self-consistent result.", "The anisotropy is for 0 K, and includes the dipolar energy. We haven't tested the orbital moments against measurements.", "An element's sites are numbered as they come in the structure.", "The remaining notes are on the crystal's structure and ground state.", "r²SCAN can give a metal moments that are too large, or that the real one lacks, and can choose the wrong order."], "caution": "The crystal's structure or ground state is in some doubt; see the notes after the results.", "structure": {"cell": {"a": 3.915, "c": 11.748}, "sites": [["Ti", "2g", 0, 0, 0.3313], ["V", "1a", 0, 0, 0], ["Pt", "1c", 0.5, 0.5, 0], ["Pt", "2e", 0, 0.5, 0.5], ["Pt", "2h", 0.5, 0.5, 0.3338], ["Pt", "4i", 0, 0.5, 0.1679]], "relaxed_in": "r²SCAN", "starting_structure": "a calculated one from the Alexandria database"}, "values": {"anisotropy_constant_MJ_per_m3": 0.25, "anisotropy_energy_meV_per_magnetic_atom": 0.28, "easy_axis": "c", "direction_is_clear_of_the_k_point_error": true, "spin_magnetisation_T": 0.11, "orbital_moments_μB": {"spins along c": {"Ti": -0.016, "V": 0.019, "Pt1": 0.027, "Pt2": 0.002, "Pt3": 0.002, "Pt4": 0.016}, "spins along a": {"Ti": -0.01, "V": 0.009, "Pt1": 0.033, "Pt2": 0.004, "Pt3": 0.004, "Pt4": 0.015}}}, "ground_state": {"method": "r²SCAN", "program": "dft", "energy_above_hull_meV_per_atom": 0, "magnetic_order": "ferromagnetic", "kind_of_order_is_decided_in_this_method": false}, "notes_on_the_results": {"notes": ["Spin–orbit coupling is added to the collinear state by second variation. In r²SCAN the spin moments within atomic spheres are Ti 0.05, V 1.79, Pt1 −0.03, Pt4 −0.04 μB.", "The easy axis is c. Spins at right angles to it, along a, cost 0.281 meV per magnetic atom more, so K = 0.250 MJ/m³, to within about 0.049 from the k-points and how they are summed.", "In meV per magnetic atom, the energy along a less that along c is made of +0.378 from spin–orbit coupling in second variation with smearing, −0.083 from removing the smearing and −0.014 from the dipolar fields between the atoms (without a sample's shape). Half the change in each element's spin–orbit energy is Ti +0.025, V +0.013, Pt +0.302. That splits what two elements cause together equally between them, and would add up to the first part if second order were exact.", "Orbital moments are means over a site's atoms, projected on orthogonalised (Löwdin) atomic orbitals, in second variation, and positive where parallel to the atom's spin.", "The anisotropy field 2|K|/M would be 5.5 T and the hardness 4.95, but no field, magnetic hardness or energy product is given as a value where μ₀M is under 0.2 T.", "The dipolar part is summed over the spin density of the run without spin–orbit coupling. It leaves out each atom's field on itself, taking an atom to be all the points that lie nearest to it.", "In its projected form, r²SCAN sees the spin density only along the direction that is being tested, so a tilt of the spins away from that direction has no exchange field.", "The finest k-mesh has 1,600 points. The directions' energies are summed on it by tetrahedra, which have no smearing but converge more slowly with the k-mesh. The density, the spin and orbital moments and the elements' shares have a Gaussian smearing of 0.1 eV. The PAW data and the cutoff, of 627 eV, are the defaults of the DFT code.", "The remaining notes are on the crystal's structure and ground state.", "The magnetic order is undecided, since the lowest states are too close to rank with confidence."]}, "run_times": {"this_property": ["r²SCAN single point (12 atoms, 200 k-points, spin-polarised): 27 s on 4 vCPUs (Intel Xeon).", "NumPy and SciPy, dipolar sum over the spin density: 6 s on 4 vCPUs (Intel Xeon).", "r²SCAN single point with force-theorem magnetic anisotropy, continued from the converged state (12 atoms, 200 k-points, 1,600-point k-mesh for the non-self-consistent bands, spin-polarised): 3.5 min on 4 vCPUs (Intel Xeon).", "Together these used 16 vCPU-minutes."]}}